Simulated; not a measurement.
{"formula": "Cs6Bi4O9", "space_group": "P-1", "property": "refractive index and optical absorption", "method": {"name": "r²SCAN by independent particles, moved to HSE06's gap, without excitons, local fields, phonons or spin–orbit coupling", "program": "dft", "known_error": "In our tests on 54 crystals with direct gaps over 1.2 eV, it missed the refractive index measured below the gap by 3% on average, while Abbe numbers were about a quarter too high, and absorption near the edge was often only half the measured."}, "notes": ["If p, d or f levels of Bi form a band edge, spin–orbit coupling mixes them, which can brighten a weak or forbidden transition, though not one that parity forbids, and can shrink the spread between polarisations.", "The onsets share the error of HSE06's gap. In our tests on 150 semiconductors to which it gave 1 to 4 eV, HSE06 missed the measured gap by 0.3 eV on average, and was up to about 1 eV too narrow in ionic ones.", "Coordinates of k are in the reciprocal axes of the conventional cell."], "caution": "Some of these results are doubtful; see the notes after them.", "structure": {"cell": {"a": 8.192, "b": 9.98, "c": 12.359, "alpha": 104.21, "beta": 94.29, "gamma": 91.57}, "sites": [["Cs", "2i", 0.0607, 0.2626, 0.2592], ["Cs", "2i", 0.1204, 0.0509, 0.6384], ["Cs", "2i", 0.121, 0.8636, 0.0567], ["Cs", "2i", 0.3481, 0.3554, 0.5523], ["Cs", "2i", 0.3846, 0.5411, 0.1354], ["Cs", "2i", 0.4331, 0.7487, 0.7531], ["Bi", "2i", 0.1107, 0.4334, 0.8547], ["Bi", "2i", 0.1674, 0.6675, 0.4127], ["Bi", "2i", 0.3615, 0.1408, 0.9297], ["Bi", "2i", 0.3884, 0.9589, 0.3686], ["O", "2i", 0.0574, 0.431, 0.686], ["O", "2i", 0.2093, 0.7745, 0.2918], ["O", "2i", 0.2036, 0.9776, 0.8574], ["O", "2i", 0.2096, 0.0943, 0.4046], ["O", "2i", 0.2446, 0.2209, 0.0683], ["O", "2i", 0.269, 0.5992, 0.8927], ["O", "2i", 0.2875, 0.2806, 0.8284], ["O", "2i", 0.3153, 0.5088, 0.364], ["O", "2i", 0.4022, 0.8775, 0.5094]], "relaxed_in": "r²SCAN", "starting_structure": "a measured one from the Crystallography Open Database"}, "values": {"refractive_index_at_long_wavelengths": 1.93, "electronic_permittivity": 3.71, "refractive_index_at_589_nm": 1.99, "refractive_index_at_589_nm_by_polarisation": {"at 41° from a": 1.96, "at 47° from c": 1.99, "at 30° from b": 2.03}, "birefringence_at_long_wavelengths": 0.056, "birefringence_at_589_nm": 0.067, "abbe_number": 18, "onset_of_direct_absorption_at_1_per_μm_eV": 3.6, "onset_above_band_gap_eV": 0.11, "onset_of_direct_absorption_at_10_per_μm_eV": 4.24, "direct_absorption_at_589_nm_per_μm": 0, "efficiency_of_an_ideal_solar_cell_0.5_μm_thick_by_direct_absorption_percent": 1.0}, "ground_state": {"method": "r²SCAN", "program": "dft", "energy_above_hull_meV_per_atom": 9, "magnetic_order": "none"}, "notes_on_the_results": {"notes": ["Every transition is moved up by 0.64 eV, which makes the least direct gap 3.50 eV, as in HSE06. That is also its band gap, to within 0.02 eV.", "The transition across r²SCAN's least direct gap, at the zone-boundary point k = (0.5, −0.5, 0), is weak: its Kane energy 2|p|²/m is 0.07 eV, as a mean over polarisations. The first transition at that point whose mean Kane energy is 1 eV or more lies 0.96 eV higher.", "Some polarisation reaches 1 per μm at 3.51 eV, and at 3.94 eV all of them do, a spread of 0.43 eV. The first polarisation lies at 12° from c and the last at 35° from a, 47° apart.", "Up to 10 eV, the mean ε₂, smoothed by 0.1 eV, has peaks of 3.5 at 5.1 eV, 3.5 at 6.1 eV and 3.9 at 7.7 eV.", "Spin–orbit coupling, which is left out, narrows the least direct gap by 0.08 eV, and may move the onsets by as much.", "The remaining notes are on the crystal's structure and ground state.", "Without spin–orbit coupling, a wide gap in r²SCAN of an oxide of Bi is typically within about 10% of the measured edge of absorption."]}, "run_times": {"this_property": ["HSE06 single point with band energies (38 atoms, 6 k-points, bands at 6 k-points): 41 s on 32 vCPUs (AMD EPYC).", "r²SCAN single point with independent-particle optics (38 atoms, 18 k-points, 344 bands, k·p interpolation between the k-points): 76 s on 16 vCPUs (AMD EPYC).", "r²SCAN single point with independent-particle optics (38 atoms, 18 k-points, 1 k-point for the optics, 77 empty bands): 37 s on 16 vCPUs (AMD EPYC).", "Together these used 52 vCPU-minutes."]}}